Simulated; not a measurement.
{"formula": "CsMo3I3Cl4", "space_group": "P-31c", "property": "electric field gradients and quadrupole couplings", "method": {"name": "r²SCAN+U+rVV10 (U = 2.7 eV on Mo)", "program": "dft", "known_error": "In our tests on 74 crystals, none a known magnet or with a U, 83 quadrupole couplings lay typically 10% from the measured ones, but small ones can be far off, and in four salts with nearly degenerate d orbitals Fe's Mössbauer splittings were mostly 1.6 to 3 times too large."}, "notes": ["The gradients are for atoms at rest. Vzz is the tensor's principal value of largest size. A coupling is the size of eQVzz/h, for the isotope's tabulated quadrupole moment Q (Stone, IAEA, INDC(NDS)-0833, 2021). A site's number counts its element's sites in the structure's order.", "Spin–orbit coupling is left out, which can move the gradients at and beside I. In our tests it moved some heavy elements' by next to nothing, and Bi's in Bi₂Se₃ by over half.", "The remaining notes are on the crystal's structure and ground state.", "A U works against bonds between atoms of Mo or W, and favours moments in their place. There are such bonds in this crystal, whose energy above the hull may therefore be much too high, unless the competing phases have them too.", "In our tests on five chlorides and bromides, the gap in r²SCAN with a U was up to 1.5 eV too narrow.", "With spin–orbit coupling a gap in r²SCAN+U+rVV10 is usually too narrow, so it needn't be nearer the real one than the gap without."], "caution": "The crystal's structure or ground state is in some doubt; see the notes after the results.", "structure": {"cell": {"a": 10.381, "c": 15.657}, "sites": [["Cs", "2b", 0, 0, 0], ["Cs", "2c", "1/3", "2/3", 0.25], ["Mo", "12i", 0.1876, 0.5226, 0.6823], ["I", "12i", 0.0495, 0.3582, 0.0856], ["Cl", "4f", "1/3", "2/3", 0.5562], ["Cl", "12i", 0.0583, 0.3865, 0.816]], "relaxed_in": "r²SCAN+U+rVV10 (U = 2.7 eV on Mo)", "starting_structure": "a calculated one from the Materials Cloud three-dimensional crystals database, as copied in the data set Massive Atomic Diversity"}, "values": {"sites": {"Cs1": {"Vzz_1e21_V_per_m2": 7.05, "asymmetry": 0.0, "isotope": "133Cs", "quadrupole_coupling_size_MHz": 0.585, "highest_NQR_line_MHz": 0.125}, "Cs2": {"Vzz_1e21_V_per_m2": -2.36, "asymmetry": 0.0, "isotope": "133Cs", "quadrupole_coupling_size_MHz": 0.196, "highest_NQR_line_MHz": 0.042}, "Mo": {"Vzz_1e21_V_per_m2": -10.4, "asymmetry": 0.11, "isotope": "95Mo", "quadrupole_coupling_size_MHz": 5.52, "highest_NQR_line_MHz": 1.65}, "I": {"Vzz_1e21_V_per_m2": 32.5, "asymmetry": 0.22, "isotope": "127I", "quadrupole_coupling_size_MHz": 540, "highest_NQR_line_MHz": 161}, "Cl1": {"Vzz_1e21_V_per_m2": 6.19, "asymmetry": 0.0, "Vzz_axis": "along c", "isotope": "35Cl", "quadrupole_coupling_size_MHz": 12.2, "highest_NQR_line_MHz": 6.12}, "Cl2": {"Vzz_1e21_V_per_m2": 6.77, "asymmetry": 0.31, "Vzz_axis": "at 39° to its shortest bond (to Mo)", "isotope": "35Cl", "quadrupole_coupling_size_MHz": 13.4, "highest_NQR_line_MHz": 6.79}}}, "ground_state": {"method": "r²SCAN+U+rVV10", "program": "dft", "energy_above_hull_meV_per_atom": 280, "magnetic_order": "none"}, "notes_on_the_results": {"notes": ["By Löwdin's projections, Cl1's p orbital along the axis of Vzz holds 1.68 electrons, and the two across it 1.77 each on average; Cl2's p orbital along the axis of Vzz holds 1.69 electrons, and the two across it 1.79 each on average. These counts move charge from anions to cations, so they compare only between sites with like neighbours, and to about 0.03 electron. In our tests an imbalance of under 0.2 electron followed the gradient poorly.", "The remaining notes are on the crystal's structure and ground state.", "The lowest calculated mixture of competing phases rests on the fitted energy of Mo, with which that metal's compounds are usually off by 0.1 eV for each of its atoms, and seldom by over 0.3. Alloys and other metal-rich compounds of Mo are left out in r²SCAN+U+rVV10, and one of them might lower the mixture.", "The ground state's band edges weren't searched for again with spin–orbit coupling, so its gap with that may be too wide."]}, "run_times": {"this_property": ["r²SCAN+U+rVV10 single point with electric field gradients (44 atoms, 48 k-points): 55 s on 16 vCPUs (AMD EPYC).", "r²SCAN+U+rVV10 single point (44 atoms, 48 k-points): 99 s on 16 vCPUs (AMD EPYC).", "Together these used 41 vCPU-minutes."]}}